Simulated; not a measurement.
{"formula": "Hf2V3Al", "space_group": "R-3m", "property": "Bader charges", "method": {"name": "r²SCAN, with Bader's analysis of the density", "program": "our DFT code", "known_error": "In our tests on over 100 crystals, our DFT code's and VASP's mean charges of an element differed by 0.01 e in the median, and by about 0.3 e at most, in perchlorates, where our DFT code's match a calculation with all the electrons."}, "notes": ["A Bader charge is not an oxidation state: in a salt it's usually smaller, and in an alloy it also counts how the atoms share the space.", "Our own script averages the atoms' charges, and gives any maximum of the density on a bond between two like atoms of a non-metal or metalloid to those atoms.", "Electrons between the atoms, as in an electride, count as an atom's unless the density has a maximum there.", "The values leave out spin–orbit coupling.", "The remaining notes are on the crystal's structure and ground state.", "r²SCAN can give a metal moments that are too large, or that the real one lacks, and can choose the wrong order."], "caution": "The crystal's structure or ground state is in some doubt; see the notes after the results.", "structure": {"cell": {"a": 5.156, "c": 13.288}, "sites": [["Hf", "6c", 0, 0, 0.378], ["V", "9d", 0.5, 0, 0.5], ["Al", "3a", 0, 0, 0]], "relaxed_in": "r²SCAN", "starting_structure": "a calculated one from the Alexandria database"}, "values": {"mean_charges_e": {"Hf": 0.96, "V": -0.38, "Al": -0.79}, "mean_basin_volumes_Å3": {"Hf": 17.2, "V": 16.5, "Al": 18.1}}, "ground_state": {"method": "r²SCAN", "program": "our DFT code", "energy_above_hull_meV_per_atom": 48, "magnetic_order": "antiferromagnetic"}, "notes_on_the_results": {"notes": ["The remaining notes are on the crystal's structure and ground state.", "In its magnetic order, a distortion strains the crystal by up to 1.5% and shifts atoms by up to 0.09 Å, which is averaged out in the structure that is given."]}, "run_times": {"this_property": ["Our DFT code, r²SCAN single point with Bader charges (12 atoms, 512 k-points, spin-polarised): 99 s on 16 vCPUs (AMD EPYC)."]}}